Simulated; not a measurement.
{"material": "amorphous SiO₂/largely crystalline HfO₂ with an oxide layer of 75% Po and 25% Dy", "family": "dipole layers between amorphous silica and largely crystalline hafnia", "design": {"dopant": "Dy", "codopant": "Po", "share": 75}, "added_cations_1e14_per_cm2": {"Dy": 1.81, "Po": 5.44}, "method": "Learned potentials made this structure. NEP89 quenched the two films, and PET-MAD relaxed them, and then, with every mass set to 25 u, melted the middle of the stack at 5000 K, held it at 3200 K for 4.5 ps, cooled it to 1400 K in 9 ps and then to 100 K, and relaxed it. r²SCAN in our DFT code at 500 eV (PAW, Γ point, dipole correction) then relaxed it for up to 12 steps, towards 0.12 eV/Å. Atoms tagged 0 stayed where the potentials put them, and those tagged 2 moved as one body. The undoped stacks' and crystalline oxides' values were calculated beforehand in our DFT code, with the same PAW files. A threshold shift is the vacuum step of a blank, which is the same stack with a layer of HfO₂, less this stack's. The learned potential is poor for open 4f shells, so it melted Y in place of Dy, and only the DFT relaxation tells the two apart. There Dy is trivalent, with its 4f electrons held in the core, so their levels are left out of the gap.", "check_against_measurements": "This method missed its check: for six elements, differences between mean shifts were 0.32 V off, where 0.25 was allowed and predicting no change gives 0.44. That supports a large change's direction, and not its size. The other quantities are unchecked. Measured with Dy alone, in other stacks: about −0.25 V from a 1 nm cap, of which an unknown share reached the interface (Van Elshocht et al., Journal of Vacuum Science and Technology B 27, 209, 2009). No measured shift was compared for Po.", "limits": "There is no silicon channel, gate metal or fixed charge, and the layer was put at the interface by hand. The potentials have no explicit long-range electrostatics. PET-MAD's energies favour large dipoles more than r²SCAN's do, so it probably exaggerates differences between layers. The slab's free faces can set its gap. The melt's height is fixed by an assumed volume for each oxide, which the added thickness mostly repeats.", "note": "This is one small glass. Its step scatters from glass to glass by 0.6 to 1.2 V, depending on the layer, so only the mean of many is a prediction. A state's shares are as our DFT code divides it among the atoms, and another division would give other shares.", "caution": "Some of these results are doubtful; see the notes after them.", "zero_of_the_shifts": "The blank only adds HfO₂ to HfO₂, which should shift nothing, yet its vacuum step lies 0.26 ± 0.05 V from that of the stack with no layer, for an unknown cause. So the zero of these shifts is unsure by about that much, and those from the blank were mostly more negative than the measured ones.", "threshold_shift_of_all_cells_V": {"mean": -0.756, "standard_error": 0.068, "cells": 127, "mean_from_the_stack_with_no_layer": -0.495}, "r2SCAN": {"vacuum_step_hafnia_less_silica_eV": -0.932, "slab_gap_eV": 3.236, "highest_filled_state_shares": {"O": 0.9, "Si": 0.02, "Hf": 0.01, "Po": 0.07, "Dy": 0.0}, "lowest_empty_state_shares": {"O": 0.45, "Si": 0.01, "Hf": 0.06, "Po": 0.47, "Dy": 0.01}, "threshold_shift_V": -0.897, "largest_force_left_eV_per_angstrom": 0.116, "dopants": {"Dy": {"effective_coordination_number": 5.01, "oxygen_bond_angstrom": 2.261, "share_of_its_oxygens_on_Si": 0.78, "share_of_its_oxygens_on_Hf": 0.33}, "Po": {"effective_coordination_number": 4.02, "oxygen_bond_angstrom": 2.12, "share_of_its_oxygens_on_Si": 0.35, "share_of_its_oxygens_on_Hf": 0.55}}, "Si_O_Si_bridges": 38, "oxygens_on_one_Si": 20, "O_O_bonds": 0}, "structure_from_the_learned_potentials": {"cell_angstrom": [10.5, 10.5, 29.0], "elements": "O O Si O O Si O O O O Si Si O Si O O Si Si Si O Si O O O Si Si O O O O Si Si O O O O Si O O O O O Si O Si Si O Si O O O O Si O O O O O O O O Si O Si Si Si O O Si O O O O O Hf O O O O O O Hf Hf Hf Hf O Hf Hf O O O O O O O Hf O Hf O O O O O O Hf O Hf Hf O O Hf O Hf O O O O O Hf Hf Hf O O Hf O O O Hf O O O Hf Hf O O Hf O O O O Hf Hf O O O Po O O O Po O O Po O Dy O O O Po O O O O O Po Po Dy", "tags": "10011100110111100111001010010100011010000001010000110001011001111111010121122121211112211111222221211221122211222122111111112222111221221211222211111111111111111111111", "positions_angstrom": [[0.028, 7.479, 13.25], [4.109, 6.675, 7.152], [1.584, 4.051, 7.675], [8.228, 7.483, 11.347], [6.748, 4.354, 10.798], [7.747, 3.051, 10.736], [2.352, 7.379, 5.399], [8.678, 5.124, 7.292], [2.799, 1.778, 9.758], [8.689, 3.356, 9.386], [1.629, 8.667, 6.119], [9.329, 6.504, 17.003], [2.993, 7.339, 9.658], [1.815, 8.412, 9.32], [6.786, 9.754, 11.779], [1.655, 8.47, 7.745], [7.398, 9.168, 8.208], [1.443, 3.59, 12.856], [8.162, 9.075, 11.143], [3.996, 8.291, 11.999], [3.836, 0.393, 5.977], [2.869, 3.189, 7.207], [2.162, 6.387, 12.024], [0.127, 3.354, 7.511], [3.37, 7.036, 11.193], [7.943, 5.652, 5.928], [7.91, 9.407, 5.108], [0.51, 7.983, 10.106], [6.96, 10.434, 7.288], [2.46, 9.887, 9.617], [5.672, 6.67, 7.572], [6.789, 10.482, 5.667], [5.194, 10.15, 5.427], [0.965, 2.014, 12.924], [6.833, 1.706, 10.665], [5.534, 3.272, 6.333], [9.819, 0.377, 17.002], [0.074, 8.82, 5.631], [6.182, 8.06, 8.267], [6.534, 6.389, 6.24], [7.602, 4.289, 5.056], [2.514, 9.981, 5.725], [3.943, 3.288, 5.978], [4.928, 0.152, 9.994], [9.007, 8.393, 5.834], [5.867, 0.54, 11.279], [3.984, 0.674, 7.582], [2.973, 6.073, 6.146], [8.116, 2.613, 6.959], [3.692, 1.853, 5.223], [7.272, 0.784, 14.529], [1.805, 4.212, 9.302], [9.042, 3.619, 7.806], [3.614, 4.779, 5.323], [7.008, 1.477, 5.023], [4.69, 5.987, 10.986], [8.846, 6.849, 5.281], [0.23, 6.654, 16.157], [9.738, 7.614, 18.199], [8.65, 8.45, 7.432], [5.913, 5.393, 8.54], [3.58, 0.472, 9.164], [9.205, 9.414, 14.423], [10.22, 9.068, 13.233], [2.899, 3.337, 10.144], [5.46, 4.901, 10.023], [8.426, 3.598, 14.862], [4.404, 3.72, 9.763], [7.038, 2.917, 5.793], [8.019, 9.603, 9.609], [1.665, 5.462, 6.897], [8.634, 2.988, 12.052], [0.534, 6.009, 23.971], [8.996, 2.628, 20.252], [5.117, 2.486, 18.318], [8.174, 7.75, 21.962], [5.454, 0.755, 22.157], [9.954, 1.559, 15.889], [8.219, 2.498, 23.917], [1.988, 9.292, 19.038], [0.529, 2.509, 23.976], [6.704, 4.431, 15.354], [3.125, 7.791, 19.867], [8.594, 7.786, 19.891], [4.707, 7.563, 16.033], [0.527, 9.512, 23.977], [6.926, 4.25, 23.544], [5.566, 9.732, 18.637], [6.556, 1.087, 18.95], [3.854, 2.597, 16.459], [1.538, 4.354, 17.072], [4.227, 6.126, 20.36], [8.174, 4.248, 21.959], [8.219, 9.495, 23.923], [5.454, 4.255, 22.154], [1.676, 7.76, 23.548], [0.204, 0.757, 22.16], [2.845, 0.743, 19.735], [2.924, 7.766, 21.961], [6.439, 3.952, 19.053], [2.053, 3.98, 14.375], [8.174, 0.747, 21.964], [5.454, 7.758, 22.156], [4.114, 0.614, 18.179], [7.648, 9.069, 15.564], [0.202, 7.76, 22.161], [4.338, 2.506, 22.443], [6.925, 7.75, 23.547], [5.567, 3.353, 14.122], [5.818, 9.234, 16.723], [1.674, 0.76, 23.551], [8.224, 5.994, 23.917], [9.59, 2.504, 22.446], [7.132, 6.367, 19.538], [5.778, 2.503, 23.971], [2.97, 9.511, 23.922], [3.94, 4.279, 18.495], [4.175, 2.199, 20.249], [8.322, 4.469, 19.644], [1.194, 8.12, 17.42], [5.412, 5.758, 18.77], [2.636, 3.51, 11.73], [1.918, 6.616, 18.786], [8.397, 0.674, 19.76], [2.925, 4.258, 21.958], [2.975, 6.01, 23.912], [2.972, 2.513, 23.92], [9.592, 6.004, 22.445], [2.704, 7.75, 16.098], [9.861, 0.981, 18.488], [4.24, 9.556, 20.311], [9.588, 9.507, 22.448], [6.923, 0.75, 23.548], [6.853, 5.833, 14.007], [5.781, 6.004, 23.968], [4.342, 6.007, 22.44], [9.52, 5.952, 20.375], [0.204, 4.255, 22.16], [9.542, 9.529, 20.394], [3.001, 1.068, 14.47], [1.679, 4.257, 23.546], [4.337, 9.507, 22.447], [5.776, 9.503, 23.975], [2.925, 0.764, 21.965], [4.583, 7.732, 18.342], [5.794, 7.199, 12.918], [8.913, 5.098, 17.729], [0.509, 9.815, 16.731], [9.493, 9.696, 11.893], [1.996, 4.306, 19.055], [8.36, 10.142, 17.035], [8.101, 7.213, 16.208], [5.295, 1.55, 14.939], [5.573, 5.825, 16.691], [1.806, 6.409, 14.269], [6.259, 2.702, 16.586], [1.884, 2.191, 18.702], [0.327, 4.683, 12.637], [1.896, 2.565, 16.028], [5.929, 8.492, 14.514], [7.202, 9.214, 19.589], [4.908, 0.965, 12.532], [1.183, 9.733, 13.483], [4.184, 6.641, 14.229], [2.502, 0.537, 12.627], [8.944, 1.901, 13.95], [10.277, 6.429, 11.386]]}, "structure_after_r2SCAN": {"cell_angstrom": [10.5, 10.5, 29.0], "elements": "O O Si O O Si O O O O Si Si O Si O O Si Si Si O Si O O O Si Si O O O O Si Si O O O O Si O O O O O Si O Si Si O Si O O O O Si O O O O O O O O Si O Si Si Si O O Si O O O O O Hf O O O O O O Hf Hf Hf Hf O Hf Hf O O O O O O O Hf O Hf O O O O O O Hf O Hf Hf O O Hf O Hf O O O O O Hf Hf Hf O O Hf O O O Hf O O O Hf Hf O O Hf O O O O Hf Hf O O O Po O O O Po O O Po O Dy O O O Po O O O O O Po Po Dy", "tags": "10011100110111100111001010010100011010000001010000110001011001111111010121122121211112211111222221211221122211222122111111112222111221221211222211111111111111111111111", "positions_angstrom": [[0.275, 7.845, 13.266], [4.109, 6.675, 7.152], [1.584, 4.051, 7.675], [8.295, 7.771, 11.504], [6.861, 4.499, 10.808], [7.798, 3.16, 10.693], [2.352, 7.379, 5.399], [8.678, 5.124, 7.292], [2.884, 1.856, 9.797], [8.75, 3.417, 9.38], [1.629, 8.667, 6.119], [9.869, 7.1, 16.856], [3.07, 7.414, 9.691], [1.88, 8.466, 9.318], [6.97, 10.058, 11.785], [1.655, 8.47, 7.745], [7.398, 9.168, 8.208], [1.538, 3.96, 12.845], [8.314, 9.338, 11.14], [4.125, 8.414, 12.0], [3.836, 0.393, 5.977], [2.869, 3.189, 7.207], [2.345, 6.476, 12.105], [0.127, 3.354, 7.511], [3.514, 7.15, 11.221], [7.943, 5.652, 5.928], [7.91, 9.407, 5.108], [0.582, 8.062, 10.128], [6.96, 10.434, 7.288], [2.498, 9.952, 9.594], [5.672, 6.67, 7.572], [6.789, 10.482, 5.667], [5.194, 10.15, 5.427], [1.115, 2.374, 13.084], [6.823, 1.882, 10.489], [5.534, 3.272, 6.333], [10.32, 0.889, 16.877], [0.074, 8.82, 5.631], [6.182, 8.06, 8.267], [6.534, 6.389, 6.24], [7.602, 4.289, 5.056], [2.514, 9.981, 5.725], [3.943, 3.288, 5.978], [4.966, 0.217, 10.025], [9.007, 8.393, 5.834], [5.949, 0.736, 11.231], [3.984, 0.674, 7.582], [2.973, 6.073, 6.146], [8.116, 2.613, 6.959], [3.692, 1.853, 5.223], [7.541, 1.125, 14.521], [1.843, 4.25, 9.288], [9.042, 3.619, 7.806], [3.614, 4.779, 5.323], [7.008, 1.477, 5.023], [4.844, 6.123, 11.008], [8.846, 6.849, 5.281], [0.795, 7.222, 16.052], [10.288, 8.217, 18.048], [8.65, 8.45, 7.432], [5.913, 5.393, 8.54], [3.621, 0.526, 9.173], [9.671, 10.046, 14.292], [10.556, 9.438, 13.101], [2.957, 3.432, 10.136], [5.533, 4.985, 10.059], [8.744, 4.028, 14.755], [4.474, 3.806, 9.829], [7.038, 2.917, 5.793], [8.053, 9.66, 9.576], [1.665, 5.462, 6.897], [8.651, 2.954, 12.001], [1.188, 6.61, 23.842], [9.63, 3.218, 20.118], [5.703, 3.079, 18.246], [8.829, 8.351, 21.833], [6.108, 1.356, 22.028], [10.402, 2.09, 15.79], [8.873, 3.099, 23.788], [2.604, 9.881, 18.911], [1.183, 3.11, 23.847], [7.01, 4.837, 15.158], [3.77, 8.382, 19.748], [9.198, 8.374, 19.776], [5.217, 8.043, 15.961], [1.181, 10.113, 23.848], [7.581, 4.851, 23.415], [6.184, 10.334, 18.488], [7.152, 1.665, 18.841], [4.241, 3.199, 16.336], [2.066, 4.975, 17.068], [4.852, 6.715, 20.232], [8.829, 4.848, 21.83], [8.873, 10.096, 23.794], [6.108, 4.856, 22.025], [2.331, 8.361, 23.419], [0.858, 1.358, 22.031], [3.447, 1.325, 19.625], [3.578, 8.367, 21.832], [7.069, 4.516, 18.895], [2.161, 4.515, 14.3], [8.828, 1.348, 21.835], [6.108, 8.359, 22.027], [4.706, 1.216, 18.049], [8.069, 9.645, 15.403], [0.856, 8.36, 22.032], [4.993, 3.106, 22.314], [7.579, 8.351, 23.418], [5.856, 3.683, 13.984], [6.282, 9.818, 16.549], [2.329, 1.361, 23.422], [8.878, 6.595, 23.788], [10.244, 3.105, 22.317], [7.748, 6.926, 19.484], [6.432, 3.104, 23.842], [3.624, 10.112, 23.793], [4.528, 4.889, 18.386], [4.779, 2.794, 20.127], [8.957, 5.06, 19.524], [1.744, 8.719, 17.353], [6.059, 6.323, 18.663], [2.728, 3.662, 11.728], [2.499, 7.207, 18.733], [8.996, 1.263, 19.657], [3.579, 4.859, 21.829], [3.629, 6.611, 23.783], [3.626, 3.114, 23.791], [10.246, 6.605, 22.316], [3.234, 8.346, 16.028], [10.422, 1.53, 18.345], [4.882, 10.146, 20.163], [10.242, 10.108, 22.32], [7.578, 1.351, 23.42], [7.232, 6.116, 13.718], [6.435, 6.604, 23.839], [4.996, 6.608, 22.311], [10.172, 6.544, 20.234], [0.858, 4.856, 22.031], [10.156, 10.116, 20.26], [3.247, 1.55, 14.496], [2.334, 4.858, 23.417], [4.992, 10.108, 22.318], [6.431, 10.104, 23.846], [3.579, 1.365, 21.836], [5.202, 8.274, 18.204], [6.074, 7.512, 12.809], [9.503, 5.703, 17.619], [1.065, 10.389, 16.599], [9.712, 9.937, 11.758], [2.621, 4.942, 19.018], [8.881, 10.625, 16.914], [8.655, 7.794, 16.038], [5.544, 1.971, 14.953], [6.166, 6.321, 16.576], [2.273, 6.945, 14.303], [6.68, 3.111, 16.438], [2.46, 2.802, 18.666], [0.271, 4.78, 12.414], [2.248, 3.156, 16.079], [6.416, 8.789, 14.387], [7.792, 9.782, 19.462], [5.065, 1.208, 12.507], [1.587, 9.978, 13.196], [4.597, 6.949, 14.284], [2.734, 1.056, 12.652], [9.223, 2.265, 13.929], [10.313, 6.675, 11.535]]}, "notes_on_the_results": {"known_limit": "Where our DFT code holds a lanthanide's 4f shell in the core, it uses pslibrary's PAW files with an added f projector. That projector was set by agreement with VASP, so a repeat in VASP isn't wholly independent. "}, "run_times": ["melt and quench of 2 cells with the learned potential PET-MAD, 64 runs (167 atoms): 2,096 to 4,806 s each on 4 vCPUs (AMD EPYC, Intel Xeon).", "r²SCAN relaxation in our DFT code, 128 runs (167 atoms): 538 to 2,374 s each on 16 vCPUs (AMD EPYC, Intel Xeon).", "HSE06 single point in our DFT code, 4 runs (167 atoms): 766 to 1,958 s each on 16 vCPUs (AMD EPYC, Intel Xeon)."]}